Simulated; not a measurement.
{"formula": "FrRaBi", "space_group": "Pnma", "property": "Bader charges", "method": {"name": "r²SCAN+rVV10, with Bader's analysis of the density", "program": "our DFT code", "known_error": "In our tests on over 100 crystals, our DFT code's and VASP's mean charges of an element differed by 0.01 e in the median, and by about 0.3 e at most, in perchlorates, where our DFT code's match a calculation with all the electrons."}, "notes": ["A Bader charge is not an oxidation state: in a salt it's usually smaller, and in an alloy it also counts how the atoms share the space.", "Our own script averages the atoms' charges, and gives any maximum of the density on a bond between two like atoms of a non-metal or metalloid to those atoms.", "The values leave out spin–orbit coupling.", "The remaining notes are on the crystal's structure and ground state.", "Nearly all the compounds of Fr and Ra from which the hull is built are copies of like elements' compounds, so a missing competing phase is likelier than usual.", "The ground state's two gaps alone don't show whether spin–orbit coupling has inverted the bands.", "Without spin–orbit coupling, the gap in r²SCAN+rVV10 of a compound of Pb, Bi or Po can be far wider than the real one, as it is in PbTe and Bi₂Te₃.", "With spin–orbit coupling a gap in r²SCAN+rVV10 is usually too narrow, unless the bands are inverted, so it needn't be nearer the real one than the gap without."], "values": {"mean_charges_e": {"Fr": 0.61, "Ra": 1.23, "Bi": -1.84}, "mean_basin_volumes_Å3": {"Fr": 50.2, "Ra": 39.7, "Bi": 68.6}}, "structure": {"cell": {"a": 9.955, "b": 6.026, "c": 10.568}, "sites": [["Fr", "4c", 0.0112, 0.25, 0.1743], ["Ra", "4c", 0.1535, 0.25, 0.5832], ["Bi", "4c", 0.2897, 0.25, 0.8991]], "relaxed_in": "r²SCAN+rVV10", "starting_structure": "a guess, made by putting other elements into another crystal's structure, with its cell estimated from like compounds, by learned potentials and a fit to DFT's volumes"}, "ground_state": {"method": "r²SCAN+rVV10", "program": "our DFT code", "energy_above_hull_meV_per_atom": 0, "magnetic_order": "none"}, "run_times": {"this_property": ["Our DFT code, r²SCAN+rVV10 single point with Bader charges (12 atoms, 60 k-points): 91 s on 4 vCPUs (Intel Xeon)."]}}